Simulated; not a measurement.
{"stack_from_the_bottom_up": "Ru(0001) | 4 atomic planes of RuAl(110) | Ru(0001)", "subject": "The electrical resistance and the adhesion of a thin crystalline layer between two conductors, as at the floor of a via in a chip's wiring.", "series": ["Conductors on both sides of 4 atomic planes of RuAl(110) (what changes is the conductor, and with it the match of the lattices)", "Liners between two crystals of Ru(0001) (what changes is the liner, which is one sheet, a film of about 1 nm, or a few such films)"], "method": {"structure": "Plane-wave PAW r²SCAN in our DFT code, at 0 K, with a smooth cutoff centred on 450 eV and no spin–orbit coupling. The slab has 214 atoms and 97 Å², with vacuum beyond it and a dipole correction. Its crystals share one plane lattice, at which each bulk was relaxed along the normal. Each lead's outer planes keep that bulk's spacing, and the upper ones move as one block. The rest was relaxed with 8 k-points in the plane and 0.2 eV of Gaussian smearing, without spin.", "search": "The learned potentials PET-MAD-XS and PET-MAD proposed forms, in 360 relaxations and short anneals. Those varied each crystal's translation and twin, and the number of each lead's atoms at its face (by whole formula units), which come from or go to its bulk. 2 of 2 independent searches ended within 0.01 J/m² of PET-MAD's lowest. r²SCAN relaxed 1 form, and the lowest that kept both leads' crystals whole is given. The faces, their terminations and orientation, and the repeat were chosen, and not searched. The interfaces were kept sharp, so mixing and reaction weren't tried.", "resistance": "Landauer transmission at zero bias between two semi-infinite perfect crystals, from plane-wave PAW DFT in our DFT code, in r²SCAN, PBEsol and LAK (the meta-GGA of Lebeda, Aschebrock and Kümmel), all on one structure. The junction's potential comes from a slab of 379 atoms, with about 15 Å or more of each crystal, k-points that span 38 Å or more, a Gaussian smearing of 0.1 eV and no search for lower electronic states. Each crystal's potential comes from a bulk run of its own. The plane waves fade out smoothly around 450 eV in r²SCAN, 360 eV in PBEsol and 570 eV in LAK. The conductance per area, G, is averaged over the electrons' energies at 300 K, with the atoms at rest, and is summed over 58 inequivalent k-points in r²SCAN, on a fixed mesh of 14×8. With G₁ and G₂ the perfect crystals' ballistic conductances, the specific resistance is 1/G − (1/G₁ + 1/G₂)/2, a formula that takes the arriving electrons' directions to be randomised. 1 fΩ m² is 10⁻¹⁵ Ω m².", "adhesion": "The work of adhesion parts two materials. A bare lead is left with a perfect, pure face, for which any atoms come from or go to its bulk, and a film stays on its other side. The stack has the same layers from both ends, so only its upper side was parted. Each half keeps the stack's plane lattice, and was shaken and relaxed by r²SCAN, with no search for reconstructions. The energies are single points with 18 k-points and 0.15 eV of smearing, extrapolated to none, each with a search for lower electronic states, which tries other magnetic orders in r²SCAN only. PBEsol and RPBE use r²SCAN's structures, scaled evenly to their own mean volume of the two leads."}, "checks_and_errors": {"resistance": "This method missed its lab check. On sharp joins of 27 pairs of elemental metals, the main method differed from the resistances measured in cold, mostly sputtered multilayers by a factor of 1.8 on average, with 16 too high, and several off by over threefold. A magnet counted by a quarter of the sum of its two spins' resistances. Without the 4 pairs that mix most in those samples the mean factor was 1.6. Where two pairs' measurements differ by over 75%, it ordered them rightly 83% of the time. Through a layer of h-BN it was many orders of magnitude under the one measurement, whose transferred sheet may not have been in clean contact. We found no usable measurement for a conducting liner, a residue or a compound's join. As a second code, SIESTA with TBtrans repeated 88 of our smaller junctions in PBEsol, on the same structures and by the same formula. Of those, 53 had a liner or residue, and 81 were drawn at random. It gave no result on 2 more. It hadn't finished 2 more. Our DFT code's whole resistance differed from SIESTA's by a median 1.9%, and by at most 17%.", "adhesion": "Works of adhesion missed our lab check, on 12 similar pairs, nearly all with Cu. Clean cells at 0 K differed from the measurements, most of which were made hot, by 99% of their size on average (10 too high).", "our_tests_of_these_stacks": "In 12 stacks, longer leads with refined k-points moved the resistance by under 4%, but by 9% through graphene. In eight, denser k-points moved the work by under 1%. Relaxing 4 Å more of each lead moved the work by up to 3%, and the resistance by up to 4% in six joins and by 5, 9 and 21% through three crystalline films. In 11 such stacks drawn at random, a search of twice the effort from another seed found a form over 0.01 J/m² lower once, by 0.08 J/m². The match matters more: Mo(001) | TiN(001) | Mo(001) had about three times the resistance and twice the adhesion with Mo[100] along TiN[110], atom for atom, as with their cube axes aligned, at 8:9 cells.", "limits": "The film has no vacancies or grain boundaries, and its atoms are at rest, so it lacks a real film's own resistivity, and its resistance needn't rise with its thickness. A real liner is often amorphous, off its formula or oxidised. A small repeat has no widely spaced misfit dislocations, and fixes the crystals' orientation and strain."}, "layers_in_r²SCAN": {"lower Ru": {"crystal": "hcp", "surface_cells": 15, "principal_strains_in_the_plane_percent": [1.3, 0.6], "strain_along_the_normal_percent": -0.5}, "RuAl": {"crystal": "CsCl type", "surface_cells": 8, "principal_strains_in_the_plane_percent": [-1.2, -2.6], "height_from_its_lowest_atom_to_its_highest_A": 6.56, "mean_and_largest_distance_of_an_atom_from_its_crystal's_site_A": [0.07, 0.14], "least_angle_between_its_closest_rows_and_those_of_the_crystal_below_deg": 0}, "upper Ru": {"crystal": "hcp", "surface_cells": 15, "principal_strains_in_the_plane_percent": [1.3, 0.6], "strain_along_the_normal_percent": -0.5, "least_angle_between_its_closest_rows_and_those_of_the_crystal_below_deg": 0}, "atoms_added_to_the_lower_and_the_upper_lead's_perfect_face": [0, 0]}, "resistance": {"by_method": {"r²SCAN": {"specific_resistance_fOhm_m2": 2.17, "conductance_per_fOhm_m2": 0.3607, "perfect_crystal's_ballistic_conductance_per_fOhm_m2": 1.67, "percent_of_channels_reflected": 78.4, "change_in_the_resistance_on_every_other_k_point_percent": 0.6}, "PBEsol": {"specific_resistance_fOhm_m2": 2.05, "conductance_per_fOhm_m2": 0.3773, "perfect_crystal's_ballistic_conductance_per_fOhm_m2": 1.66, "percent_of_channels_reflected": 77.2, "change_in_the_resistance_on_every_other_k_point_percent": 0.2}, "LAK": {"specific_resistance_fOhm_m2": 2.3, "conductance_per_fOhm_m2": 0.3457, "perfect_crystal's_ballistic_conductance_per_fOhm_m2": 1.67, "percent_of_channels_reflected": 79.3, "change_in_the_resistance_on_every_other_k_point_percent": 0.9}}, "range_across_methods_as_percent_of_their_mean": 11.4, "what_it_adds_to_a_via_of_10_by_10_nm_in_r²SCAN_ohm": 21.7}, "adhesion": {"RuAl | upper Ru": {"work_of_adhesion_J_m2": {"r²SCAN": 4.67, "PBEsol": 4.95, "RPBE": 3.92}, "work_functions_of_the_parted_faces_in_r²SCAN_eV": {"lower half": 4.8, "upper half": 4.91}}}, "with_copper_for_comparison": {"Cu(111) | 4 atomic planes of RuAl(110) | Cu(111)": {"specific_resistance_fOhm_m2": {"r²SCAN": 1.92, "PBEsol": 1.72, "LDA": 1.71}, "work_of_adhesion_J_m2": {"r²SCAN": 3.15, "PBEsol": 3.33, "RPBE": 2.44}, "notes": ["r²SCAN's resistance is with spin, and with moments of up to 0.3 μB at or near the film. Without spin the same structure has 1.76 fΩ m² (8% less). PBEsol and LDA lost those moments, which may be an artefact of r²SCAN, so the value without spin is the one to compare across methods."]}}, "bonds_and_charges_in_r²SCAN": {"lower Ru | RuAl": {"spacing_of_the_two_first_layers_A": 2.23, "their_ranges_of_heights_A": [0.15, 0.13], "pairs_of_the_two_materials": {"Ru-Al": {"shortest_A": 2.62, "within_3.19_A": {"per_nm2": 22.7, "mean_A": 2.77}}, "Ru-Ru": {"shortest_A": 2.55, "within_3.48_A": {"per_nm2": 27.9, "mean_A": 2.79}}}, "atoms_at_the_interface": {"lower Ru": {"Ru": {"atoms": 15, "mean_bader_charge_e": -0.2}}, "RuAl": {"Ru": {"atoms": 8, "mean_bader_charge_e": -1.6}, "Al": {"atoms": 8, "mean_bader_charge_e": 2.11}}}}, "RuAl | upper Ru": {"spacing_of_the_two_first_layers_A": 2.23, "their_ranges_of_heights_A": [0.15, 0.15], "pairs_of_the_two_materials": {"Al-Ru": {"shortest_A": 2.61, "within_3.19_A": {"per_nm2": 22.7, "mean_A": 2.77}}, "Ru-Ru": {"shortest_A": 2.55, "within_3.48_A": {"per_nm2": 28.9, "mean_A": 2.81}}}, "atoms_at_the_interface": {"RuAl": {"Ru": {"atoms": 8, "mean_bader_charge_e": -1.6}, "Al": {"atoms": 8, "mean_bader_charge_e": 2.11}}, "upper Ru": {"Ru": {"atoms": 15, "mean_bader_charge_e": -0.2}}}}, "the leads' deeper relaxed planes": {"lower Ru": {"Ru": {"atoms": 30, "mean_bader_charge_e": 0.01}}, "upper Ru": {"Ru": {"atoms": 30, "mean_bader_charge_e": 0.01}}}, "net_bader_charge_e_per_nm2": {"lower Ru": -3.0, "RuAl": 6.0, "upper Ru": -3.0}}, "notes": ["r²SCAN found moments of up to 0.3 μB in the lower half, counting the slab's far faces. The other methods' single points lost them, so those moments may be an artefact of r²SCAN."], "structure": {"about": "The relaxed slab. Its first 30 atoms and its next 30 are perfect crystal, which the lower and the upper lead continue.", "cell_A": [[7.2054, 0.0, 0.0], [2.5154, 13.4443, 0.0], [0.0, 0.0, 41.0]], "atoms_A": [["Ru", 0.0, 0.001, 8.62], ["Ru", 2.569, 0.897, 8.62], ["Ru", 5.139, 1.794, 8.62], ["Ru", 0.503, 2.69, 8.62], ["Ru", 3.072, 3.586, 8.62], ["Ru", 5.642, 4.483, 8.62], ["Ru", 1.006, 5.379, 8.62], ["Ru", 3.575, 6.275, 8.62], ["Ru", 6.145, 7.171, 8.62], ["Ru", 1.509, 8.068, 8.62], ["Ru", 4.078, 8.964, 8.62], ["Ru", 6.648, 9.86, 8.62], ["Ru", 2.012, 10.757, 8.62], ["Ru", 4.581, 11.653, 8.62], ["Ru", 7.151, 12.549, 8.62], ["Ru", 8.697, 12.248, 6.5], ["Ru", 4.061, 13.144, 6.5], ["Ru", 4.115, 0.596, 6.5], ["Ru", 6.685, 1.493, 6.5], ["Ru", 2.049, 2.389, 6.5], ["Ru", 4.618, 3.285, 6.5], ["Ru", 7.188, 4.182, 6.5], ["Ru", 2.552, 5.078, 6.5], ["Ru", 5.121, 5.974, 6.5], ["Ru", 7.691, 6.87, 6.5], ["Ru", 3.055, 7.767, 6.5], ["Ru", 5.624, 8.663, 6.5], ["Ru", 8.194, 9.559, 6.5], ["Ru", 3.558, 10.456, 6.5], ["Ru", 6.128, 11.352, 6.5], ["Ru", 3.596, 10.824, 32.204], ["Ru", 6.166, 11.72, 32.204], ["Ru", 8.736, 12.616, 32.204], ["Ru", 1.584, 0.068, 32.204], ["Ru", 4.154, 0.964, 32.204], ["Ru", 6.723, 1.861, 32.204], ["Ru", 2.087, 2.757, 32.204], ["Ru", 4.657, 3.653, 32.204], ["Ru", 7.226, 4.55, 32.204], ["Ru", 2.59, 5.446, 32.204], ["Ru", 5.16, 6.342, 32.204], ["Ru", 7.729, 7.239, 32.204], ["Ru", 3.093, 8.135, 32.204], ["Ru", 5.663, 9.031, 32.204], ["Ru", 8.232, 9.927, 32.204], ["Ru", 4.62, 12.021, 34.324], ["Ru", 7.189, 12.917, 34.324], ["Ru", 7.244, 0.369, 34.324], ["Ru", 2.608, 1.265, 34.324], ["Ru", 5.177, 2.162, 34.324], ["Ru", 7.747, 3.058, 34.324], ["Ru", 3.111, 3.954, 34.324], ["Ru", 5.68, 4.851, 34.324], ["Ru", 8.25, 5.747, 34.324], ["Ru", 3.614, 6.643, 34.324], ["Ru", 6.183, 7.539, 34.324], ["Ru", 8.753, 8.436, 34.324], ["Ru", 4.117, 9.332, 34.324], ["Ru", 6.686, 10.228, 34.324], ["Ru", 9.256, 11.125, 34.324], ["Ru", 8.737, 12.236, 14.893], ["Ru", 4.227, 13.141, 15.014], ["Ru", 4.191, 0.566, 14.98], ["Ru", 6.818, 1.483, 14.986], ["Ru", 2.088, 2.367, 15.024], ["Ru", 4.669, 3.303, 14.962], ["Ru", 7.163, 4.16, 15.019], ["Ru", 2.515, 5.128, 14.969], ["Ru", 5.048, 5.968, 14.979], ["Ru", 7.603, 6.93, 14.987], ["Ru", 2.969, 7.787, 14.916], ["Ru", 5.525, 8.704, 14.976], ["Ru", 8.167, 9.583, 14.873], ["Ru", 3.505, 10.473, 14.915], ["Ru", 6.243, 11.373, 14.96], ["Ru", 0.04, 0.005, 12.849], ["Ru", 2.605, 0.896, 12.895], ["Ru", 5.162, 1.799, 12.857], ["Ru", 0.527, 2.685, 12.903], ["Ru", 3.066, 3.592, 12.864], ["Ru", 5.638, 4.475, 12.895], ["Ru", 8.179, 5.382, 12.865], ["Ru", 3.544, 6.258, 12.873], ["Ru", 6.105, 7.171, 12.861], ["Ru", 8.672, 8.032, 12.839], ["Ru", 4.054, 8.959, 12.846], ["Ru", 6.617, 9.827, 12.847], ["Ru", 2.015, 10.754, 12.827], ["Ru", 4.6, 11.641, 12.861], ["Ru", 7.178, 12.556, 12.858], ["Ru", 8.709, 12.251, 10.732], ["Ru", 4.074, 13.146, 10.756], ["Ru", 4.125, 0.599, 10.741], ["Ru", 6.694, 1.499, 10.757], ["Ru", 2.055, 2.384, 10.743], ["Ru", 4.618, 3.291, 10.757], ["Ru", 7.185, 4.173, 10.738], ["Ru", 2.54, 5.076, 10.752], ["Ru", 5.11, 5.965, 10.73], ["Ru", 7.671, 6.86, 10.742], ["Ru", 3.042, 7.758, 10.724], ["Ru", 5.61, 8.653, 10.733], ["Ru", 8.183, 9.552, 10.725], ["Ru", 3.562, 10.452, 10.728], ["Ru", 6.13, 11.351, 10.742], ["Ru", 5.823, 12.56, 17.197], ["Ru", 5.799, 2.44, 17.154], ["Ru", 1.149, 5.763, 17.148], ["Ru", 3.625, 9.122, 17.135], ["Ru", 8.305, 10.859, 17.139], ["Ru", 0.931, 0.784, 17.189], ["Ru", 3.474, 4.099, 17.139], ["Ru", 6.017, 7.434, 17.151], ["Al", 8.25, 13.375, 17.235], ["Al", 1.036, 3.272, 17.244], ["Al", 3.577, 6.61, 17.204], ["Al", 5.955, 10.004, 17.253], ["Al", 3.474, 11.69, 17.262], ["Al", 3.373, 1.606, 17.242], ["Al", 5.913, 4.935, 17.228], ["Al", 8.406, 8.312, 17.207], ["Ru", 4.606, 0.756, 19.338], ["Ru", 7.064, 4.109, 19.325], ["Ru", 2.331, 7.46, 19.292], ["Ru", 4.729, 10.841, 19.33], ["Ru", 9.519, 12.528, 19.339], ["Ru", 2.227, 2.433, 19.334], ["Ru", 4.701, 5.783, 19.309], ["Ru", 7.143, 9.142, 19.304], ["Al", 7.003, 1.603, 19.407], ["Al", 2.286, 4.943, 19.379], ["Al", 4.746, 8.306, 19.356], ["Al", 7.127, 11.672, 19.36], ["Al", 4.702, 13.366, 19.404], ["Al", 4.641, 3.272, 19.388], ["Al", 7.128, 6.62, 19.374], ["Al", 2.341, 9.989, 19.329], ["Ru", 5.821, 2.442, 21.527], ["Ru", 1.093, 5.792, 21.495], ["Ru", 3.544, 9.145, 21.483], ["Ru", 5.926, 12.512, 21.498], ["Ru", 1.003, 0.76, 21.527], ["Ru", 3.456, 4.118, 21.51], ["Ru", 5.927, 7.469, 21.487], ["Ru", 8.346, 10.817, 21.483], ["Al", 1.027, 3.282, 21.447], ["Al", 3.517, 6.628, 21.43], ["Al", 5.956, 9.984, 21.426], ["Al", 8.318, 13.357, 21.489], ["Al", 3.403, 1.599, 21.46], ["Al", 5.873, 4.958, 21.442], ["Al", 8.356, 8.297, 21.413], ["Al", 3.527, 11.677, 21.477], ["Ru", 7.019, 4.137, 23.678], ["Ru", 2.368, 7.458, 23.661], ["Ru", 4.833, 10.786, 23.633], ["Ru", 4.514, 0.785, 23.68], ["Ru", 2.144, 2.468, 23.67], ["Ru", 4.694, 5.799, 23.682], ["Ru", 7.229, 9.114, 23.628], ["Ru", 9.516, 12.507, 23.699], ["Al", 2.254, 4.964, 23.59], ["Al", 4.789, 8.294, 23.583], ["Al", 7.168, 11.657, 23.553], ["Al", 6.946, 1.6, 23.62], ["Al", 4.586, 3.293, 23.614], ["Al", 7.13, 6.627, 23.577], ["Al", 2.415, 9.975, 23.582], ["Al", 4.688, 13.343, 23.584], ["Ru", 4.541, 11.995, 25.894], ["Ru", 7.265, 12.893, 25.884], ["Ru", 0.092, 0.35, 25.946], ["Ru", 2.708, 1.22, 25.839], ["Ru", 5.264, 2.146, 25.891], ["Ru", 0.621, 2.996, 25.839], ["Ru", 3.174, 3.966, 25.831], ["Ru", 5.695, 4.81, 25.858], ["Ru", 8.257, 5.77, 25.799], ["Ru", 3.541, 6.632, 25.857], ["Ru", 6.131, 7.561, 25.804], ["Ru", 8.605, 8.45, 25.828], ["Ru", 4.041, 9.366, 25.863], ["Ru", 6.521, 10.226, 25.812], ["Ru", 9.235, 11.123, 25.94], ["Ru", 3.573, 10.818, 27.976], ["Ru", 6.16, 11.738, 27.959], ["Ru", 8.74, 12.622, 27.993], ["Ru", 1.621, 0.106, 27.982], ["Ru", 4.184, 0.968, 27.971], ["Ru", 6.764, 1.892, 27.978], ["Ru", 2.127, 2.757, 27.96], ["Ru", 4.682, 3.667, 27.943], ["Ru", 7.253, 4.545, 27.957], ["Ru", 2.586, 5.453, 27.924], ["Ru", 5.158, 6.337, 27.96], ["Ru", 7.7, 7.244, 27.92], ["Ru", 3.064, 8.13, 27.968], ["Ru", 5.627, 9.03, 27.934], ["Ru", 8.191, 9.926, 27.974], ["Ru", 4.622, 12.024, 30.087], ["Ru", 7.19, 12.922, 30.094], ["Ru", 7.256, 0.378, 30.1], ["Ru", 2.625, 1.276, 30.088], ["Ru", 5.19, 2.171, 30.098], ["Ru", 7.765, 3.067, 30.079], ["Ru", 3.12, 3.964, 30.091], ["Ru", 5.69, 4.85, 30.069], ["Ru", 8.25, 5.755, 30.084], ["Ru", 3.611, 6.637, 30.066], ["Ru", 6.175, 7.543, 30.08], ["Ru", 8.742, 8.43, 30.066], ["Ru", 4.106, 9.329, 30.083], ["Ru", 6.673, 10.228, 30.07], ["Ru", 9.244, 11.124, 30.093]]}, "run_times": ["r²SCAN relaxation of a bulk crystal, in our DFT code (2 atoms): 7 s on 8 vCPUs (AMD EPYC).", "r²SCAN relaxation of a bulk crystal, in our DFT code (2 atoms): 8 s on 16 vCPUs (AMD EPYC).", "r²SCAN relaxation of the bulk crystals on their common plane lattice, in our DFT code (2 atoms): 154 s on 16 vCPUs (Intel Xeon).", "search for the stack's forms with the learned potentials PET-MAD-XS and PET-MAD, 2 runs (214 atoms): 683 to 727 s each on 16 vCPUs (Intel Xeon).", "r²SCAN relaxation of the stack, in our DFT code (214 atoms): 1,118 s on 32 vCPUs (Intel Xeon).", "r²SCAN single point, in our DFT code, 2 runs (139 to 214 atoms): 99 to 121 s each on one H100.", "r²SCAN relaxation of one of the parted halves, in our DFT code (139 atoms): 30 s on one H100.", "PBEsol relaxation of a bulk crystal, in our DFT code (2 atoms): 10 s on 8 vCPUs (AMD EPYC).", "PBEsol single point, in our DFT code, 2 runs (139 to 214 atoms): 24 to 65 s each on one H100.", "RPBE relaxation of a bulk crystal, in our DFT code (2 atoms): 7 s on 8 vCPUs (AMD EPYC).", "RPBE single point, in our DFT code, 2 runs (139 to 214 atoms): 34 to 50 s each on one H100.", "r²SCAN relaxation of one of the parted halves, in our DFT code (75 atoms): 260 s on 16 vCPUs (Intel Xeon).", "r²SCAN single point, in our DFT code (75 atoms): 1,943 s on 16 vCPUs (Intel Xeon).", "PBEsol single point, in our DFT code (75 atoms): 456 s on 16 vCPUs (AMD EPYC).", "RPBE single point, in our DFT code (75 atoms): 753 s on 16 vCPUs (Intel Xeon).", "r²SCAN transmission in our DFT code (379 atoms): 274 s on one H100.", "PBEsol transmission in our DFT code (379 atoms): 202 s on one H100.", "LAK transmission in our DFT code (379 atoms): 365 s on one H100."]}